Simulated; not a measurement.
{"formula": "Ta5Sb4", "space_group": "I4/m", "property": "relaxed structure and formation energy", "method": {"name": "r²SCAN", "program": "dft", "known_error": "On compounds other than oxides and halides in our tests, it missed measured formation enthalpies by 0.06 eV per atom and volumes by 1.6% on average."}, "notes": ["A learned potential took the relaxation's first steps, and DFT finished it. No distortion of lower symmetry was looked for, except any that an order of spins or orbitals brings, so the crystal may be unstable against one.", "The values with spin–orbit coupling rest on a further run, with no atom moved. All the others leave it out.", "The hull is built from a list of measured and predicted phases of these elements, in the same method. Most of those were relaxed by a learned potential and then loosely by DFT, which in a few left the potential's cell as it was.", "In our tests the cohesive energies of 22 transition metals missed by 0.4 eV per atom on average, and a compound carries its elements' errors in proportion.", "The states at the Fermi level are averaged over about 0.1 eV.", "A label such as Ta1 counts that element's sites, in the structure's order.", "The formation energy is relative to bcc Ta and rhombohedral Sb.", "The relaxed crystal is itself among the listed phases, one from the Materials Project."], "caution": "Some of these results are doubtful; see the notes after them.", "values": {"formation_energy_eV_per_atom": -0.208, "energy_above_hull_meV_per_atom": 0, "cohesive_energy_eV_per_atom": 5.76, "band_gap_eV": 0.0, "states_at_fermi_level_per_eV_per_atom": 0.39, "unenhanced_sommerfeld_coefficient_mJ_per_K2_per_mol_of_atoms": 0.93, "density_g_per_cm3": 12.19, "volume_Å3_per_atom": 21.06, "magnetic_order": "none", "formation_energy_with_spin_orbit_eV_per_atom": -0.215, "band_gap_with_spin_orbit_eV": 0.0, "states_at_fermi_level_with_spin_orbit_per_eV_per_atom": 0.38, "dimensions_of_bonding": 3, "is_polar": false, "nearest_neighbours_Å": {"Ta–Sb": 2.79, "Ta–Ta": 2.94}, "neighbours": {"Ta1": "10 Ta (8 at 2.94 and 2 at 3.57 Å) and 4 Sb at 3.08 Å", "Ta2": "5 Sb (1 at 2.79, 2 at 2.80 and 2 at 2.84 Å) and 8 Ta (2 at 2.94 and 6 at 3.30 to 3.57 Å)", "Sb": "6 Ta at 2.79 to 3.08 Å"}, "shortest_distances_of_other_pairs_Å": {"Sb–Sb": 3.57}, "lowest_mixture_of_other_formulas": [{"formula": "Ta3Sb", "space_group": "Pm-3n", "share_of_atoms": 0.533, "formation_energy_eV_per_atom": -0.164, "structure_is_from": "the Materials Project"}, {"formula": "TaSb2", "space_group": "C2/m", "share_of_atoms": 0.467, "formation_energy_eV_per_atom": -0.18, "structure_is_from": "the Materials Project"}], "energy_above_that_mixture_meV_per_atom": -36}, "measured": ["Measured at an unlisted temperature: a = 10.236 Å and c = 3.543 Å (Kang and Miller, Acta Crystallographica C, 1999; COD 2008329). The relaxed volume is 2.1% larger. In the measured cell, the relaxed fractional coordinates put every atom within 0.03 Å of its measured place.", "Measured: volume 20.62 Å³/atom (293 K, diffraction)."], "structure": {"cell": {"a": 10.311, "c": 3.565}, "sites": [["Ta", "2a", 0, 0, 0], ["Ta", "8h", 0.3125, 0.3729, 0], ["Sb", "8h", 0.0535, 0.2941, 0]], "relaxed_in": "r²SCAN", "before_relaxation": {"source": "a measured one from the Crystallography Open Database", "space_group": "I4/m", "cell": {"a": 10.236, "c": 3.543}, "sites": [["Ta", "2a", 0, 0, 0], ["Ta", "8h", 0.3121, 0.3708, 0], ["Sb", "8h", 0.0516, 0.2959, 0]]}}, "notes_on_the_results": {"notes": ["Learned potentials relaxed some other structures of this formula and put them higher, and DFT didn't calculate them, so one may still be lower.", "No lower state came from starting with parallel spins."]}, "run_times": {"relaxation_and_ground_state": ["r²SCAN single point, 4 runs (9 atoms): from 5 s (160 k-points, light settings) to 25 s (160 k-points, spin-polarised, light settings) on 4 vCPUs (AMD EPYC), summing to 67 s.", "r²SCAN single point (9 atoms, 648 k-points): 10 s on 16 vCPUs (Intel Xeon).", "r²SCAN relaxation (9 atoms, 192 k-points, 5 steps): 12 s on 16 vCPUs (AMD EPYC).", "r²SCAN single point with band energies (9 atoms, 324 k-points, bands at 195 k-points): 10 s on 16 vCPUs (AMD EPYC).", "r²SCAN single point with density of states (9 atoms, 135 k-points, 1,080-point k-mesh for the density of states): 17 s on 4 vCPUs (Intel Xeon 6975P-C).", "r²SCAN+SOC single point with density of states (9 atoms, 135 k-points, 1,080-point k-mesh for the density of states): 2.0 min on 16 vCPUs (Intel Xeon).", "Together these used 47 vCPU-minutes."]}}